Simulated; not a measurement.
{"formula": "Li2MnWO6", "space_group": "R3", "property": "relaxed structure and formation energy", "method": {"name": "r²SCAN+U (U = 1.7 eV on Mn and 3 eV on W)", "program": "dft", "known_error": "On oxides and halides with a U in our tests, it missed measured formation enthalpies by 0.03 eV per atom and volumes by 1% on average. Its competing phases and elements may have used any of our builds. Put on one zero, their energies agreed within 0.13 meV per atom in nine of ten, but about one magnetic run in fifty ended in another state."}, "notes": ["A learned potential took the relaxation's first steps, and DFT finished it. No distortion of lower symmetry was looked for, except any that an order of spins or orbitals brings, so the crystal may be unstable against one.", "The values with spin–orbit coupling rest on a further run, with no atom moved and the spins started along c. All the others leave it out.", "The hull is built from a list of measured and predicted phases of these elements, in the same method. Most of those were relaxed by a learned potential and then loosely by DFT, which in a few left the potential's cell as it was.", "The energies of the metals with a U, and of O₂, F₂ and Cl₂, each have a shift that is fitted to measured formation enthalpies.", "A label such as Li1 counts that element's sites, in the structure's order.", "The formation energy is relative to bcc Li, Mn's fitted energy, W's fitted energy and O₂'s fitted energy.", "Our list of phases has no other structure of this formula, so none was compared.", "The relaxed crystal is itself among the listed phases, one from the Materials Project.", "Its gap is called direct or indirect in the zone of the magnetic cell, which is twice as large as the crystal's primitive cell and folds its bands.", "The formation energy isn't corrected for spin–orbit coupling.", "In our tests on oxides, the gap in r²SCAN with a U missed measured ones by 0.5 eV on average, and was about as often too wide as too narrow.", "r²SCAN+U can choose the wrong magnetic order, or give one to a crystal that really has none."], "values": {"formation_energy_eV_per_atom": -2.163, "energy_above_hull_meV_per_atom": 55, "band_gap_eV": 1.79, "gap_is_direct": false, "least_direct_gap_eV": 1.88, "density_g_per_cm3": 6.13, "volume_Å3_per_atom": 9.45, "magnetic_order": "antiferromagnetic", "kind_of_order_is_decided_in_this_method": true, "net_moment_μB_per_formula_unit": 0.0, "band_gap_with_spin_orbit_eV": 1.78, "dimensions_of_bonding": 3, "is_polar": true, "nearest_neighbours_Å": {"Mn–O": 1.85, "W–O": 1.87, "Li–O": 1.98}, "neighbours": {"Li1": "6 O (3 at 1.98 and 3 at 2.28 Å) [LiO₆ octahedron, uneven bonds, angles 71 to 113°]", "Li2": "6 O (3 at 1.99 and 3 at 2.22 Å) [LiO₆ octahedron, uneven bonds, angles 74 to 112°]", "Mn": "6 O (3 at 1.85 and 3 at 1.94 Å) [MnO₆ octahedron, angles 86 to 94°]", "W": "6 O (3 at 1.87 and 3 at 1.96 Å) [WO₆ octahedron, angles 86 to 95°]", "O1": "1 Mn at 1.85 Å, 1 W at 1.96 Å and 2 Li at 1.98 and 2.22 Å", "O2": "1 W at 1.87 Å, 1 Mn at 1.94 Å and 2 Li at 1.99 and 2.28 Å"}, "shortest_distances_of_other_pairs_Å": {"Li–W": 2.81, "Li–Mn": 2.89, "Li–Li": 3.57, "Mn–W": 3.62}, "lowest_mixture_of_other_formulas": [{"formula": "Li2W2O7", "space_group": "P-1", "share_of_atoms": 0.44, "formation_energy_eV_per_atom": -2.312, "structure_is_from": "the Materials Project"}, {"formula": "Li4Mn5O12", "space_group": "C2/c", "share_of_atoms": 0.42, "formation_energy_eV_per_atom": -2.07, "structure_is_from": "the Materials Project"}, {"formula": "Li2WO4", "space_group": "I4_1/amd", "share_of_atoms": 0.14, "formation_energy_eV_per_atom": -2.369, "structure_is_from": "the Materials Project"}], "energy_above_that_mixture_meV_per_atom": 55}, "structure": {"cell": {"a": 4.985, "c": 13.169}, "sites": [["Li", "3a", 0, 0, 0], ["Li", "3a", 0, 0, 0.5062], ["Mn", "3a", 0, 0, 0.2193], ["W", "3a", 0, 0, 0.7198], ["O", "9b", 0.0511, 0.337, 0.2941], ["O", "9b", 0.0514, 0.7108, 0.7948]], "relaxed_in": "r²SCAN+U (U = 1.7 eV on Mn and 3 eV on W)", "before_relaxation": {"source": "a calculated one from the Materials Project", "space_group": "R3", "cell": {"a": 5.09, "c": 13.364}, "sites": [["Li", "3a", 0, 0, 0], ["Li", "3a", 0, 0, 0.5001], ["Mn", "3a", 0, 0, 0.2167], ["W", "3a", 0, 0, 0.7164], ["O", "9b", 0.0511, 0.337, 0.2939], ["O", "9b", 0.0527, 0.711, 0.7939]]}}, "notes_on_the_results": {"notes": ["Through its 6 O, Li1 shares a face with 1 Mn, edges with 3 W, and corners with 6 Li (Li–O–Li 117 to 119°) and 3 Mn. Through its 6 O, Li2 shares a face with 1 W, edges with 3 Mn, and corners with 6 Li (Li–O–Li 117 to 119°) and 3 W. Through its 6 O, Mn shares a face with 1 Li, edges with 3 Li, and corners with 3 Li and 6 W. Through its 6 O, W shares a face with 1 Li, edges with 3 Li, and corners with 3 Li and 6 Mn.", "Occupations of the d shells' natural orbitals, out of 1 for each spin, with U = 1.7 eV on Mn and 3 eV on W: Mn, majority 0.99 × 3, 0.46 × 2 and minority 0.31 × 2, 0.15, 0.13 × 2; W, 0.40, 0.39, 0.35, 0.33 × 2 in both spins."]}, "run_times": {"relaxation_and_ground_state": ["r²SCAN+U single point, 8 runs: from 5 s (10 atoms, 4×4×4 k-mesh, spin-polarised, light settings) to 1.8 min (20 atoms, 216 k-points, spin-polarised) on 4 vCPUs, summing to 3.1 min.", "r²SCAN+U relaxation (10 atoms, 98 k-points, spin-polarised, 7 steps): 14 s on 4 vCPUs (Intel Xeon 6975P-C).", "r²SCAN+U single point with band energies (20 atoms, 216 k-points, bands at 196 k-points, spin-polarised): 41 s on 16 vCPUs (AMD EPYC 9R45).", "r²SCAN+U single point with band energies, 3 runs (20 atoms, spin-polarised): from 15 s (36 k-points, bands at 14 k-points) to 1.8 min (216 k-points, bands at 34 k-points) on 4 vCPUs, summing to 3.4 min.", "r²SCAN+U+SOC single point with band energies (20 atoms, 36 k-points, bands at 14 k-points): 72 s on 4 vCPUs (Intel Xeon 6975P-C).", "Together these used 43 vCPU-minutes."]}}